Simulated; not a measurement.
{"formula": "CuCo2F9", "space_group": "C2", "property": "a calculation that gave no result", "of": {"calculation": "piezoelectricity"}, "method": {"name": "piezoelectricity, for the crystal as relaxed in r²SCAN+U (U = 2.3 eV on Co)", "program": "dft"}, "notes": ["Perturbation theory here doesn't take r²SCAN+U with spin. So this calculation moves atoms for the vibrations and the Born charges, and takes the electronic permittivity from HSE06, or failing that from PBEsol. It also repeats the whole in PBEsol, for comparison.", "The remaining notes are on the crystal's structure and ground state.", "r²SCAN+U can choose the wrong magnetic order, or give one to a crystal that really has none.", "With a U, an order of the d orbitals can distort a crystal far more than it really does."], "caution": "The crystal's structure or ground state is in some doubt; see the notes after the results.", "structure": {"cell": {"a": 9.275, "b": 5.334, "c": 6.532, "beta": 90.34}, "sites": [["Cu", "2a", 0, 0, 0], ["Co", "4c", 0.1668, 0.5039, 0.3307], ["F", "2b", 0, 0.5164, 0.5], ["F", "4c", 0.0848, 0.2424, 0.1677], ["F", "4c", 0.0867, 0.743, 0.1614], ["F", "4c", 0.1623, 0.9957, 0.832], ["F", "4c", 0.2493, 0.2785, 0.508]], "relaxed_in": "r²SCAN+U (U = 2.3 eV on Co)", "starting_structure": "a calculated one, made by putting other elements into a structure from the Materials Project or the Crystallography Open Database and relaxing it with the learned potential PET-OMat"}, "ground_state": {"method": "r²SCAN+U", "program": "dft", "energy_above_hull_meV_per_atom": 25, "magnetic_order": "antiferromagnetic"}, "notes_on_the_results": {"notes": ["Under a small strain the magnetic atoms' orbitals changed their filling, so the response couldn't be followed.", "The remaining notes are on the crystal's structure and ground state.", "The crystal's relaxation began in space group P-3m1 with 12 atoms in the primitive cell, and didn't keep that symmetry.", "The crystal has moments on Cu, which has no U, and in our tests on such compounds the gap in r²SCAN+U was typically a third of HSE06's."]}, "run_times": {"this_calculation": ["r²SCAN+U finite-difference Γ-point phonons with their ground state (24 atoms, 72 k-points, spin-polarised): 3.7 h on 16 vCPUs (AMD EPYC).", "r²SCAN+U single point with Berry-phase polarisation, 45 runs (24 atoms, spin-polarised): from 30 s to 2.5 min (both of those: 147 k-points) on 16 vCPUs (AMD EPYC), summing to 73 min.", "HSE06 single point (24 atoms, 30 k-points, spin-polarised): 10 min on 16 vCPUs (AMD EPYC).", "HSE06 DFPT permittivity and Born charges with their ground state (24 atoms, 30 k-points, further k-points of its own for the field's response, spin-polarised): 9.0 min on 32 vCPUs (AMD EPYC).", "Together these used 86 vCPU-hours."]}}